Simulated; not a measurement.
{"formula": "Mg8Ag6Zn", "space_group": "R-3", "property": "electric field gradients and quadrupole couplings", "method": {"name": "r²SCAN", "program": "dft", "known_error": "In our tests on 74 crystals, 83 quadrupole couplings of various elements lay typically 10% from the measured ones, and within 25% four times in five, though small ones can be far off."}, "notes": ["The gradients are for atoms at rest. Vzz is the tensor's principal value of largest size. A coupling is the size of eQVzz/h, for the isotope's tabulated quadrupole moment Q (Stone, IAEA, INDC(NDS)-0833, 2021). A site's number counts its element's sites in the structure's order."], "caution": "Some of these results are doubtful; see the notes after them.", "structure": {"cell": {"a": 7.878, "c": 17.033}, "sites": [["Mg", "6c", 0, 0, 0.3344], ["Mg", "18f", 0.0016, 0.3393, 0.8828], ["Ag", "18f", 0.0001, 0.6757, 0.951], ["Zn", "3a", 0, 0, 0]], "relaxed_in": "r²SCAN", "starting_structure": "a calculated one from the Alexandria database"}, "values": {"sites": {"Mg1": {"Vzz_1e21_V_per_m2": 2.03, "asymmetry": 0.0, "isotope": "25Mg", "quadrupole_coupling_size_MHz": 9.75, "highest_NQR_line_MHz": 2.93}, "Mg2": {"Vzz_1e21_V_per_m2": -1.26, "asymmetry": 0.11, "isotope": "25Mg", "quadrupole_coupling_size_MHz": 6.08, "highest_NQR_line_MHz": 1.82}, "Ag": {"Vzz_1e21_V_per_m2": -3.25, "asymmetry": 0.32}, "Zn": {"Vzz_1e21_V_per_m2": 6.16, "asymmetry": 0.0, "Vzz_axis": "along c", "isotope": "67Zn", "quadrupole_coupling_size_MHz": 18.2, "highest_NQR_line_MHz": 5.45}}}, "ground_state": {"method": "r²SCAN", "program": "dft", "energy_above_hull_meV_per_atom": 97, "magnetic_order": "none"}, "notes_on_the_results": {"notes": ["At Mg1, Mg2 and Ag, a coarser mesh of k-points may change the gradient by up to a quarter, or by 0.04 × 10²¹ V/m² where it is small."]}, "run_times": {"this_property": ["r²SCAN single point with electric field gradients, 2 runs (15 atoms): 15 s (324 k-points) and 26 s (640 k-points) on 16 vCPUs (Intel Xeon)."]}}